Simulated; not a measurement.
{"formula": "YCuZrS4", "space_group": "Imma", "property": "band gap under pressure", "method": {"name": "r²SCAN, from cells of slightly less and more volume with the shape and atoms relaxed, at 0 K", "program": "dft", "known_error": "In our tests of r²SCAN on nine mostly stiff crystals without moments, the gap's dE/d ln V was on average 1.0 eV from the measured one and its dE/dP 7 meV per GPa, though a soft crystal's error per GPa can be many times that."}, "notes": ["The remaining notes are on the crystal's structure and ground state.", "r²SCAN puts Cu's and Ag's filled d levels too high, so such a compound's gap is typically 0.6 to 1.1 eV too narrow, and can close."], "values": {"gap_slope_with_pressure_meV_per_GPa": -34.7, "gap_slope_with_log_volume_eV": 2.59, "least_direct_gap_slope_with_log_volume_eV": 2.59, "hydrostatic_bulk_modulus_GPa": 74.6}, "structure": {"cell": {"a": 7.468, "b": 7.609, "c": 10.706}, "sites": [["Y", "4a", 0, 0, 0], ["Cu", "4e", 0, 0.25, 0.6218], ["Zr", "4c", 0.25, 0.25, 0.25], ["S", "8h", 0, 0.0113, 0.2548], ["S", "8i", 0.2446, 0.25, 0.4891]], "relaxed_in": "r²SCAN", "starting_structure": "a calculated one from the Alexandria database"}, "ground_state": {"method": "r²SCAN", "program": "dft", "energy_above_hull_meV_per_atom": 8, "band_gap_eV": 0.14, "magnetic_order": "none"}, "notes_on_the_results": {"notes": ["With 1% less and more volume (steps of 0.01 in ln V), and the shape and atoms relaxed, the pressure changes by +0.77 and −0.72 GPa, which is a bulk modulus of 74.6 GPa. Each 1% of volume changes a by 0.31%, b by 0.39% and c by 0.30%.", "The r²SCAN gap changes by −26 meV when squeezed and by +26 meV when stretched, so dE/d ln V is 2.59 eV and dE/dP is −34.7 meV per GPa.", "The gap stays direct, so the least direct gap has nearly the same slope."]}, "run_times": {"this_property": ["r²SCAN relaxation in a fixed cell, 6 runs (14 atoms, 5×5×5 k-mesh): from 9 s (1 step) to 16 s (4 steps) on 16 vCPUs (AMD EPYC), summing to 78 s.", "r²SCAN single point with band energies, 3 runs (14 atoms, 72 k-points, bands at 92 k-points): 10 to 14 s each on 16 vCPUs (AMD EPYC), summing to 38 s.", "Together these used 31 vCPU-minutes."]}}